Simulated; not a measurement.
{"formula": "CsAcMo2O7", "space_group": "P4/mmm", "property": "relaxed structure and formation energy", "method": {"name": "r²SCAN+U (U = 2.7 eV on Mo)", "program": "dft", "known_error": "On oxides and halides with a U in our tests, it missed measured formation enthalpies by 0.03 eV per atom and volumes by 1% on average."}, "notes": ["A learned potential took the relaxation's first steps, and DFT finished it. No distortion of lower symmetry was looked for, except any that an order of spins or orbitals brings, so the crystal may be unstable against one.", "The values with spin–orbit coupling rest on a further run, with no atom moved and the spins started along c. All the others leave it out.", "The hull is built from a list of measured and predicted phases of these elements, in the same method. Most of those were relaxed by a learned potential and then loosely by DFT, which in a few left the potential's cell as it was.", "The energies of the metals with a U, and of O₂, F₂ and Cl₂, each have a shift that is fitted to measured formation enthalpies.", "A label such as O1 counts that element's sites, in the structure's order.", "The formation energy is relative to bcc Cs, fcc Ac, Mo's fitted energy and O₂'s fitted energy.", "Our list of phases has no other structure of this formula, so none was compared.", "Actinium has no stable isotope, so this crystal is radioactive.", "Its gap is called direct or indirect in the zone of the magnetic cell, which is twice as large as the crystal's primitive cell and folds its bands.", "The gap in r²SCAN+U may be too narrow, but a U on Mo or W can also open a gap in a crystal that is really a metal.", "r²SCAN+U can choose the wrong magnetic order, or give one to a crystal that really has none.", "A U can give moments to a compound with one d electron that really has none, as it does the metal SrVO₃, and VO₂, whose ions really pair."], "caution": "Some of these results are doubtful; see the notes after them.", "values": {"formation_energy_eV_per_atom": -2.557, "energy_above_hull_meV_per_atom": 0, "band_gap_eV": 1.51, "gap_is_direct": false, "least_direct_gap_eV": 1.65, "density_g_per_cm3": 6.46, "volume_Å3_per_atom": 15.51, "magnetic_order": "antiferromagnetic", "kind_of_order_is_decided_in_this_method": true, "net_moment_μB_per_formula_unit": 0.0, "formation_energy_with_spin_orbit_eV_per_atom": -2.554, "band_gap_with_spin_orbit_eV": 1.5, "dimensions_of_bonding": 3, "is_polar": false, "nearest_neighbours_Å": {"Mo–O": 1.73, "Ac–O": 2.7, "Cs–O": 3.19}, "neighbours": {"Cs": "8 O at 3.19 Å [distorted CsO₈ cube]", "Ac": "12 O (8 at 2.70 and 4 at 2.80 Å) [AcO₁₂ cuboctahedron]", "Mo": "6 O (1 at 1.73, 4 at 2.01 and 1 at 2.18 Å) [MoO₆ octahedron, uneven bonds, angles 80 to 100°]", "O1": "2 Mo at 2.18 Å (180° apart) and 4 Ac at 2.80 Å", "O2": "1 Mo at 1.73 Å and 4 Cs at 3.19 Å", "O3": "2 Mo at 2.01 Å (160° apart) and 2 Ac at 2.70 Å"}, "shortest_distances_of_other_pairs_Å": {"Ac–Mo": 3.55, "Cs–Cs": 3.97, "Ac–Ac": 3.97, "Mo–Mo": 3.97}, "lowest_mixture_of_other_formulas": [{"formula": "CsAcMo2O8", "space_group": "Pccm", "share_of_atoms": 0.545, "formation_energy_eV_per_atom": -2.55, "structure_is_by_analogy": true}, {"formula": "AcMoO3", "space_group": "Pnma", "share_of_atoms": 0.227, "formation_energy_eV_per_atom": -2.944, "structure_is_by_analogy": true}, {"formula": "Cs2MoO4", "space_group": "Pnma", "share_of_atoms": 0.159, "formation_energy_eV_per_atom": -2.206, "structure_is_from": "the Materials Project"}, {"formula": "MoO2", "space_group": "P4_2/mnm", "share_of_atoms": 0.068, "formation_energy_eV_per_atom": -2.052, "structure_is_from": "the Materials Project"}], "energy_above_that_mixture_meV_per_atom": -7}, "structure": {"cell": {"a": 3.966, "c": 10.848}, "sites": [["Cs", "1a", 0, 0, 0], ["Ac", "1b", 0, 0, 0.5], ["Mo", "2h", 0.5, 0.5, 0.2995], ["O", "1d", 0.5, 0.5, 0.5], ["O", "2h", 0.5, 0.5, 0.1404], ["O", "4i", 0, 0.5, 0.3317]], "relaxed_in": "r²SCAN+U (U = 2.7 eV on Mo)", "before_relaxation": {"source": "a calculated one from the Alexandria database", "space_group": "P4/mmm", "cell": {"a": 4.037, "c": 11.031}, "sites": [["Cs", "1a", 0, 0, 0], ["Ac", "1b", 0, 0, 0.5], ["Mo", "2h", 0.5, 0.5, 0.303], ["O", "1d", 0.5, 0.5, 0.5], ["O", "2h", 0.5, 0.5, 0.1428], ["O", "4i", 0, 0.5, 0.3361]]}}, "notes_on_the_results": {"notes": ["Through its 12 O, Ac shares faces with 4 Ac and 8 Mo, and corners with 4 Ac. Through its 6 O, Mo shares faces with 4 Ac, and corners with 5 Mo (Mo–O–Mo 160 to 180°). That count leaves out Cs.", "Occupations of the d shells' natural orbitals, out of 1 for each spin, with U = 2.7 eV on Mo: Mo, majority 0.96, 0.41, 0.35 × 2, 0.34 and minority 0.39, 0.34, 0.30 × 2, 0.25.", "The electrons with a U may settle in several states, and this is the lowest that a search found in this cell."]}, "run_times": {"relaxation_and_ground_state": ["The learned potential PET-MAD, first guess at the structure, which DFT may not use (11 atoms): 10 s on 4 vCPUs (Intel Xeon).", "r²SCAN+U single point, 17 runs: from 19 s (11 atoms, 100 k-points, light settings) to 79 s (22 atoms, 75 k-points, spin-polarised, light settings) on 4 vCPUs (Intel Xeon), summing to 12 min.", "r²SCAN+U single point, 5 runs (22 atoms, spin-polarised): from 17 s (64 k-points, light settings) to 25 s (147 k-points) on 16 vCPUs (Intel Xeon), summing to 1.8 min.", "r²SCAN+U search for the lowest filling of the orbitals, 2 runs (spin-polarised, light settings): 20 s (22 atoms, 9 k-points) and 2.9 min (11 atoms, 16 k-points) on 4 vCPUs (Intel Xeon).", "r²SCAN+U relaxation, 2 runs (spin-polarised): 35 s (11 atoms, 256 k-points, 7 steps) and 75 s (22 atoms, 32 k-points, 4 steps) on 16 vCPUs.", "r²SCAN+U single point with band energies, 4 runs (22 atoms, spin-polarised): from 23 s (25 k-points, bands at 11 k-points) to 40 s (147 k-points, bands at 35 k-points) on 16 vCPUs (Intel Xeon), summing to 2.2 min.", "r²SCAN+U+SOC single point with band energies (22 atoms, 25 k-points, bands at 11 k-points): 2.9 min on 16 vCPUs (Intel Xeon).", "Together these used 3.4 vCPU-hours."]}}